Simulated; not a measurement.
{"material": "amorphous Ge₅₀S₅₀", "family": "selector and phase-change alloys", "design": {"base": "Ge", "second": "S", "second_percent": 50, "third": null, "third_percent": 0, "fourth": null, "fourth_percent": 0}, "nominal_atomic_percent": {"Ge": 50.0, "S": 50.0}, "method": "One cell of this glass, which learned potentials quenched from the melt and DFT then relaxed. One cell's values scatter about the glass's. The melts were cooled under a load, which was chosen to bring six trial glasses near their measured densities. So fast a quench leaves more disorder than a real glass has, and the composition may really crystallise or unmix. VASP then calculated the cells in r²SCAN+rVV10 at one k-point, without spin. A learned potential proposes how the ions follow a strain or a field, and directions in which it slides are pinned. That can leave one cell's modulus a fifth too high. The moduli are Voigt's averages, an upper bound. Neighbours are counted within 0.4 Å of the sum of their covalent radii but not across four-membered rings, and their means are over the atoms. The mean bond length averages each kind of bond's median. The formation energy is from the elements' crystals and molecules, with no correction. The electrons' responses are plain r²SCAN's. The spectrum is of independent electrons on a finer mesh, with the empty bands raised by HSE06's shift. Tauc's line is fitted where α is 100,000 to 400,000 per cm. The index is at 1550 nm, from that spectrum alone. The index leaves out the defects' absorption, below the Tauc gap or under 0.25 eV in r²SCAN. A nearly gapless cell's index can be a fifth from the others'.", "check_against_measurements": {"summary": "Against measurements on chalcogenide films and glasses, this method's mean error, and its root-mean-square error in a change, were: density 3% low and 4% (32 cases, and 1 with no value); Young's modulus 14% low and 20% (32 cases); index 7% high and 11% (18 cases); dielectric constant κ 4% high and 24% (8 cases, and 2 with no value); Tauc gap 22% low and 29% (27 cases). Over amorphous materials of all sorts, they were 1% high and 2% for 50 bond lengths, and 1% high and 13% for 53 coordination numbers. Between like materials the Tauc gap did no better than predicting no change. There were too few cases to judge dielectric constant κ. No formation energy or thermal conductivity was compared.", "properties": {"density": {"bar": "met", "least_change_taken_as_resolved": "10%"}, "Young's modulus": {"bar": "missed, with an error in a change of 20%, against a bar of 13% and 44% for predicting no change", "least_change_taken_as_resolved": "22%"}, "refractive index": {"bar": "missed, with an error in a change of 11%, against a bar of 3.5% and 22% for predicting no change", "least_change_taken_as_resolved": "13%"}, "mean bond length": {"bar": "missed, with an error in a change of 2.7% among films, against a bar of 2% and 22% for predicting no change", "least_change_taken_as_resolved": "4%"}, "mean coordination number": {"bar": "missed, with an error in a change of 13% (15% among films), against a bar of 10% and 69% for predicting no change", "least_change_taken_as_resolved": "17%"}}, "failed": {"Tauc gap, between like materials": "an error in a change of 29%, against a bar of 9% and 24% for predicting no change"}}, "atoms_in_the_cell": {"Ge": 50, "S": 50}, "density_g_per_cm3": 3.674, "youngs_modulus_gpa": 36.882, "mean_coordination": 2.92, "mean_bond_length_angstrom": 2.356, "formation_energy_ev_per_atom": -0.167, "bulk_modulus_gpa": 27.231, "shear_modulus_gpa": 14.472, "failures": [], "structure_from_the_learned_potential": {"cubic_cell_side_angstrom": 13.368, "positions_angstrom": {"Ge": [[5.696, 11.354, 1.823], [8.333, 0.652, 2.815], [0.994, 0.869, 11.301], [9.661, 10.973, 13.212], [10.388, 5.874, 7.641], [4.307, 7.984, 0.693], [12.346, 3.259, 2.061], [12.702, 1.323, 6.34], [9.867, 7.8, 2.384], [9.406, 0.03, 5.999], [9.798, 4.85, 5.206], [2.891, 11.227, 11.259], [5.785, 10.544, 9.407], [4.87, 0.273, 1.636], [8.589, 7.53, 11.895], [2.117, 11.063, 6.746], [4.127, 7.522, 6.819], [9.751, 10.964, 5.574], [9.933, 4.268, 10.972], [4.742, 4.166, 7.769], [7.28, 1.235, 6.661], [6.585, 3.122, 9.672], [13.198, 9.037, 3.263], [1.001, 4.015, 7.633], [2.691, 4.462, 2.327], [12.223, 8.127, 9.635], [11.383, 5.309, 12.807], [7.009, 3.094, 0.079], [2.492, 0.971, 1.258], [0.313, 1.174, 2.571], [10.003, 10.632, 9.71], [9.983, 3.978, 2.702], [4.002, 6.004, 11.82], [6.388, 4.527, 4.857], [0.054, 13.085, 4.563], [4.997, 7.517, 10.07], [10.784, 0.984, 12.963], [2.685, 3.783, 11.039], [8.227, 11.711, 1.884], [7.517, 7.414, 6.792], [3.219, 9.496, 3.518], [12.325, 4.804, 8.751], [12.369, 11.427, 13.218], [8.73, 9.754, 7.65], [0.874, 4.384, 5.205], [12.194, 10.895, 4.847], [0.062, 6.443, 3.823], [12.394, 11.667, 9.165], [4.182, 0.46, 9.063], [6.036, 1.319, 3.515]], "S": [[4.376, 5.123, 5.615], [2.343, 8.955, 5.469], [5.691, 6.37, 13.323], [2.734, 4.977, 8.738], [13.159, 10.6, 6.846], [4.849, 10.095, 0.156], [4.858, 10.942, 3.851], [11.216, 6.626, 4.339], [7.83, 6.188, 4.479], [2.156, 12.636, 5.025], [4.47, 2.227, 10.722], [10.08, 1.09, 4.155], [12.185, 3.008, 13.159], [11.915, 13.217, 1.395], [6.775, 8.838, 10.598], [10.53, 8.769, 11.049], [6.933, 11.282, 7.709], [8.602, 10.342, 3.707], [10.847, 0.756, 7.554], [7.623, 3.482, 6.426], [9.013, 5.681, 9.445], [11.49, 3.055, 9.838], [5.112, 12.228, 10.725], [13.183, 6.251, 10.285], [2.803, 3.045, 0.464], [5.858, 8.576, 5.829], [1.938, 12.754, 9.698], [1.554, 10.035, 2.128], [1.019, 1.782, 7.802], [11.331, 7.972, 7.605], [4.155, 7.578, 2.844], [8.326, 2.642, 11.401], [5.893, 6.229, 8.438], [8.696, 11.691, 11.224], [12.253, 13.078, 11.388], [7.034, 0.994, 8.854], [2.04, 2.859, 3.976], [2.534, 7.423, 12.819], [12.208, 3.361, 5.381], [8.563, 8.973, 0.322], [9.625, 5.557, 1.053], [3.923, 9.269, 9.017], [5.356, 0.834, 5.593], [0.218, 9.797, 10.05], [6.287, 0.862, 0.004], [5.895, 3.505, 2.96], [8.963, 2.294, 1.374], [11.848, 8.698, 1.504], [0.276, 5.177, 1.868], [1.932, 12.859, 13.005]]}}, "structure_relaxed_by_dft": {"cubic_cell_side_angstrom": 13.325, "positions_angstrom": {"Ge": [[5.722, 11.324, 1.843], [8.281, 0.675, 2.805], [1.094, 0.824, 11.274], [9.646, 10.94, 13.129], [10.349, 5.883, 7.618], [4.342, 7.943, 0.719], [12.269, 3.223, 2.069], [12.615, 1.318, 6.305], [9.85, 7.81, 2.264], [9.333, 0.099, 5.967], [9.775, 4.905, 5.168], [2.884, 11.107, 11.166], [5.754, 10.49, 9.365], [4.852, 0.275, 1.626], [8.491, 7.462, 11.834], [2.157, 11.034, 6.726], [4.052, 7.446, 6.858], [9.732, 10.963, 5.584], [9.966, 4.222, 10.931], [4.763, 4.119, 7.766], [7.216, 1.3, 6.645], [6.507, 3.114, 9.732], [13.185, 9.005, 3.192], [1.029, 4.003, 7.563], [2.677, 4.481, 2.214], [12.187, 8.158, 9.647], [11.448, 5.266, 12.704], [7.0, 3.079, 0.02], [2.445, 0.886, 1.313], [0.193, 1.066, 2.509], [9.959, 10.62, 9.684], [9.912, 4.015, 2.644], [3.877, 5.906, 11.841], [6.431, 4.593, 4.842], [0.035, 13.0, 4.556], [4.844, 7.492, 10.123], [10.694, 0.971, 12.886], [2.512, 3.572, 11.087], [8.254, 11.693, 1.891], [7.487, 7.362, 6.847], [3.289, 9.438, 3.531], [12.331, 4.842, 8.683], [12.374, 11.356, 13.079], [8.69, 9.707, 7.605], [0.933, 4.358, 5.137], [12.193, 10.794, 4.887], [0.044, 6.429, 3.835], [12.316, 11.711, 9.135], [4.171, 0.433, 9.004], [5.988, 1.377, 3.495]], "S": [[4.397, 5.113, 5.615], [2.329, 8.89, 5.435], [5.692, 6.345, 13.244], [2.733, 4.853, 8.74], [13.176, 10.461, 6.857], [4.767, 10.098, 0.198], [4.892, 10.925, 3.889], [11.187, 6.707, 4.327], [7.856, 6.247, 4.381], [2.158, 12.619, 5.013], [4.365, 2.13, 10.736], [10.019, 1.191, 4.126], [12.15, 2.942, 13.103], [11.83, 13.105, 1.4], [6.662, 8.819, 10.629], [10.472, 8.725, 11.059], [6.884, 11.273, 7.676], [8.559, 10.318, 3.738], [10.724, 0.944, 7.524], [7.592, 3.555, 6.491], [8.935, 5.504, 9.384], [11.618, 3.074, 9.829], [5.068, 12.161, 10.689], [13.263, 6.313, 10.186], [2.779, 2.939, 0.407], [5.788, 8.546, 5.946], [1.955, 12.701, 9.625], [1.634, 9.943, 2.1], [1.017, 1.755, 7.717], [11.256, 8.02, 7.633], [4.34, 7.567, 2.884], [8.366, 2.572, 11.351], [5.811, 6.192, 8.545], [8.55, 11.589, 11.204], [12.262, 13.095, 11.311], [7.0, 0.997, 8.839], [2.142, 2.885, 3.909], [2.486, 7.371, 12.944], [12.214, 3.333, 5.243], [8.523, 8.946, 0.331], [9.644, 5.593, 0.943], [3.846, 9.267, 8.992], [5.28, 0.944, 5.58], [0.191, 9.856, 10.087], [6.289, 0.822, 13.3], [5.935, 3.57, 2.921], [8.925, 2.281, 1.312], [11.864, 8.747, 1.393], [0.232, 5.164, 1.847], [1.962, 12.728, 12.984]]}}, "run_times": ["melt and quench on a learned NEP in LAMMPS, and an anneal on PET-MAD-S 1.6, 6 runs (100 atoms): 1,408 to 1,662 s each on 4 vCPUs (AMD EPYC).", "r²SCAN+rVV10 relaxation in VASP, 6 runs (100 atoms): 354 to 883 s each on 16 vCPUs (AMD EPYC, Intel Xeon).", "r²SCAN response to a field in VASP, 3 runs (100 atoms): 868 to 2,452 s each on 16 vCPUs (AMD EPYC, Intel Xeon).", "r²SCAN+rVV10 force constants in VASP, 3 runs (100 atoms): 383 to 588 s each on 16 vCPUs (AMD EPYC, Intel Xeon).", "r²SCAN+rVV10 elastic constants in VASP, 6 runs (100 atoms): 597 to 1,212 s each on 16 vCPUs (AMD EPYC, Intel Xeon).", "HSE06 levels in VASP, 4 runs (100 atoms): 102 to 167 s each on 16 vCPUs (AMD EPYC, Intel Xeon).", "r²SCAN optical spectrum in VASP, 4 runs (100 atoms): 361 to 754 s each on 16 vCPUs (AMD EPYC, Intel Xeon).", "r²SCAN response to a field in VASP, with no result: 4,516 s on 16 vCPUs (Intel Xeon)."]}